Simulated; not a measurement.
{"title": "HF replacing H on (*Ge)(*GeH)₂GeH, on Ge(110), with one H on each top Ge atom", "sort": "exchange of an end group", "process": "chemical etching, by neutral molecules or atoms in a vacuum, with no ions, light or solvent", "equation": "(*Ge)(*GeH)₂GeH + HF(g) → (*Ge)(*GeH)₂GeF + H₂(g)", "notation": "A star marks an atom that is bound to the rest of the solid, a dot a dangling bond, and (g) one molecule or atom in the gas.", "surface": "Ge(110), with one H on each top Ge atom.", "molecules": ["HF, hydrogen fluoride"], "series": [{"series": "A molecule breaks one of a surface atom's bonds (the proton's relay: none; the surface: Ge(110), with one H on each top Ge atom; the site: 1; the bond: to H; the atom's end groups: H; the atom's bonds to the solid: 3)", "what_changes": "the etchant", "here": "HF"}, {"series": "A molecule breaks one of a surface atom's bonds (the etchant: HF; the surface: Ge(110), with one H on each top Ge atom; the site: 1; the bond: to H; the atom's end groups: H; the atom's bonds to the solid: 3)", "what_changes": "the proton's relay", "here": "none"}, {"series": "A molecule breaks one of a surface atom's bonds (the etchant: HF; the proton's relay: none; the atom's end groups: H; the atom's bonds to the solid: 3; the kind of bond: an end group's)", "what_changes": "the surface and its site", "here": "Ge(110), with one H on each top Ge atom; site 1; (*Ge)(*GeH)₂GeH; bond to H"}], "method": {"slab": "The slab was cut from the bulk crystal, with 5 atomic layers and an H-capped back. The lowest layer and its H are held. For this record DFT relaxed all but the 24 held atoms of the slab's 84 (Ge₆₀H₂₄), in a periodic cell of 12.00 by 11.31 Å at 90° (1.36 nm²) that is 25 Å high. The cell's sides and the held atoms' places were set beforehand, with our DFT code, another plane-wave PAW code.", "dft": "Plane-wave PAW DFT in VASP 6.6.1, with a cutoff of 500 eV, a 2×2 mesh of k-points shifted from Γ by 0.5 and 0.5 of a step, Gaussian smearing of 0.01 eV and a dipole correction. Each gas is one molecule in a box, at the same cutoff. The PAW datasets are VASP's F_GW_new, Ge_GW, Ge_d and H_GW, whose projectors are applied in real space on slabs. Of an element's two, the one with the d shell as valence is for its atoms in the bonds that the search named, those that leave, those bound to N, O or F before the step, and a gas's. Structures were converged on r²SCAN+rVV10's own forces, to 0.03 eV/Å unless a doubt says otherwise, by our optimiser, in which a learned potential only chooses the next point. Each energy is then a single point from a fresh start, with its total moment held at a whole number. Where a closed shell on a slab had orbitals that polarise easily, or a narrow gap, a start with opposed moments was tried too, and a triplet if that won, if the gap was narrow or, in r²SCAN+rVV10, if one atom had filled and empty levels close together. A molecule with a small gap was tried at other total moments. Other methods began from r²SCAN+rVV10's moments, and on a slab kept an open shell's total. The lowest state is given, and that search can miss a lower one. The values in HSE06-D3(BJ), rev-vdW-DF2 and RPBE are such single points on r²SCAN+rVV10's structures, and not those methods' own minima or saddles. RPBE has no dispersion term, so can put a state that dispersion binds, as it does a large adsorbed molecule, far too high. Short launches in RPBE start each run, seed its spins, and print the charges of r²SCAN+rVV10's orbitals, which they then hold still. Their energies and forces, of which VASP can warn, aren't used. HSE06's exact exchange is on VASP's coarser grid (PRECFOCK = Fast), which by an estimate puts about 1% of such cases off by 0.02 to 0.05 eV, or over 10% of a small value.", "search": "Paths were searched with the potential PET-MAD (PET-MAD-S 1.6, learned from r²SCAN without spin), with D3(BJ) added. From 1 choice of reacting atoms it relaxed 106 poses with the bonds half made, tried to climb from 12 of them to saddles, and drove the bonds from 10 other starts, and found 22 paths, repeats included. 3 of the lowest paths were then tried in DFT. The record gives one that runs downhill from the gas if there is one, and otherwise the lowest, preferring those without side reactions. Each saddle has a negative curvature in DFT, and was followed down on both sides. A lower path, or another reaction altogether, may exist. Any barrier between the gas and the path's start wasn't searched for in DFT. Beside those counts, a second search from 33 new starts, with another learned potential, offered DFT two further paths. The path that is given came from it. The lowest product was also sought by a second search, from new starts.", "clusters": "A value “on a cluster” is the slab's in HSE06-D3(BJ), plus the named method's less HSE06-D3(BJ)'s on H11FGe4, which is cut from each structure around the reacting atoms, with H on its 7 cut bonds. A gas is its own cluster. Those runs are PySCF's, all-electron and scalar-relativistic (X2C), with density fitting and no counterpoise correction. The functionals are in x2c-TZVPPall with added diffuse functions, and the VV10 and rVV10 terms are evaluated on densities that were converged without them. CCSD(T) is on restricted Hartree–Fock orbitals in x2c-TZVPPall, with a frozen core, and without the empty natural orbitals that MP2 and HSE06 hardly fill. MP2 adds those orbitals and the step to x2c-QZVPPall with diffuse functions, without extrapolating. Whatever the cluster leaves out, such as most of a molecule's binding by dispersion, stays the hybrid's. As a test of the cut, the change from r²SCAN+rVV10 to HSE06-D3(BJ) in the barrier differs by 0.02 eV between cluster and slab, or 2% of that value. In six steps of deposition, ωB97M-V's values on a cluster lay a mean 0.07 eV (6%) from its values on the whole slab in our DFT code, mostly binding more, and 0.19 eV (25%) for one adsorption.", "zero_point_terms": "They are harmonic, from the vibrations of 9 atoms at and around the reacting bonds, with all the others held. DFT's are from central differences of 0.03 Å, which soften the turning of an X–H, so that a free H₂'s or HF's reads up to about 200i cm⁻¹. "}, "known_errors": ["Where 17 saddles from the same search were set against experiments, mostly for small molecules on silicon and metals, r²SCAN+rVV10's energy from the gas was off by 0.38 eV on average (70% of their mean size), and too low in 16. Against seven measured activation energies of eliminations from silanes, halodisilanes and germanes in the gas, r²SCAN+rVV10 with zero-point terms was off by 0.18 eV on average (8%), and missed our mark on the changes between like reactions (0.28 eV off, or about 100% of their mean size). On those molecules ωB97M-V (7%) and CCSD(T) (5%) met our marks. The highest step of one atom's removal didn't predict the measured activation energies of eight whole etches of Si and SiO₂, and missed our mark. Three of those, all by halogens or their atoms, had a stage for which no path to a stable product was found, and the other five were off by 0.8 eV on average (about 80%). These checks, and any counts of repeated searches, are from calculations in our DFT code, another code. The quickest 26 of 28 steps that were searched afresh in both codes had the same sort of outcome, though in one a search found only a part of the path. Their r²SCAN+rVV10 barriers and other energies differed by a mean 0.018 eV (under 2%), and by at most 0.05 eV but for two reaction energies (0.13 and 0.28 eV), whose searches probably found different products. The other 2 weren't compared.", "In a random 44 steps with a whole barrier, a harder search from another seed moved that by a mean 0.04 eV (3%), and lowered no highest saddle by over 0.05 eV, but in two it found only a barrier 0.3 or 0.5 eV (5 or 48%) higher. Of eight with a partial or stray path, it lowered one by 1.05 eV (75% of those barriers' mean). Of 11 with no barrier, it gave a saddle in one. ", "Energies are electronic ones, extrapolated to no smearing, with no zero-point, thermal or entropy terms and no spin–orbit coupling. They hold for this slab and coverage, and the slab's size wasn't varied for this case."], "reacting_bonds": {"mechanism_searched": "The reacting Ge atom gains F, and the H atom from which it parts gains H.", "site_and_mechanism": "directly", "bonds_to_form": ["Ge49–F85", "H73–H86"], "bonds_to_break": ["F85–H86", "Ge49–H73"]}, "outcome": "One saddle was found on the path.", "values": [{"quantity": "barrier", "definition": "The energy of the saddle less that of the path's start.", "eV": {"r²SCAN+rVV10": 1.39, "CCSD(T) on a cluster": 1.81, "HSE06-D3(BJ)": 1.58, "rev-vdW-DF2": 1.28, "RPBE": 1.52, "ωB97M-V on a cluster": 1.62}, "agreement": "The slab's 3 methods with dispersion span 0.30 eV, or 22% of r²SCAN+rVV10's value.", "zero_point_term_to_add_eV": {"r²SCAN+rVV10": -0.07}}, {"quantity": "saddle's energy from the gas", "definition": "The energy of the saddle less that of the reactants apart. It's negative where the saddle lies below the gas's level.", "eV": {"r²SCAN+rVV10": 1.24, "CCSD(T) on a cluster": 1.72, "HSE06-D3(BJ)": 1.45, "rev-vdW-DF2": 1.14, "RPBE": 1.51, "ωB97M-V on a cluster": 1.51}, "agreement": "The slab's 3 methods with dispersion agree on the sign, and span 0.31 eV, or 25% of r²SCAN+rVV10's value. RPBE, without dispersion, has the same sign as r²SCAN+rVV10.", "zero_point_term_to_add_eV": {"r²SCAN+rVV10": -0.05}}, {"quantity": "reverse barrier", "definition": "The energy of the saddle less that of the path's end.", "eV": {"r²SCAN+rVV10": 1.7, "CCSD(T) on a cluster": 2.02, "HSE06-D3(BJ)": 1.74, "rev-vdW-DF2": 1.64, "RPBE": 1.83, "ωB97M-V on a cluster": 1.89}, "agreement": "The slab's 3 methods with dispersion span 0.10 eV, or 6% of r²SCAN+rVV10's value.", "zero_point_term_to_add_eV": {"r²SCAN+rVV10": 0.02}}, {"quantity": "adsorption energy", "definition": "The energy of the path's start less that of the reactants apart. It's negative where the gas binds, before it reacts. Only places near the reacting sites were searched.", "eV": {"r²SCAN+rVV10": -0.15, "CCSD(T) on a cluster": -0.09, "HSE06-D3(BJ)": -0.14, "rev-vdW-DF2": -0.14, "RPBE": -0.01, "ωB97M-V on a cluster": -0.11}, "agreement": "The slab's 3 methods with dispersion agree on the sign, and span 0.01 eV, or 7% of r²SCAN+rVV10's value.", "zero_point_term_to_add_eV": {"r²SCAN+rVV10": 0.02}}, {"quantity": "reaction energy", "definition": "The energy of the products apart less that of the reactants apart. It's negative where the step releases energy. The surface after was relaxed from this path's end, and may not be in its lowest form.", "eV": {"r²SCAN+rVV10": -0.42, "CCSD(T) on a cluster": -0.25, "HSE06-D3(BJ)": -0.23, "rev-vdW-DF2": -0.44, "RPBE": -0.33, "ωB97M-V on a cluster": -0.32}, "agreement": "The slab's 3 methods with dispersion agree on the sign, and span 0.21 eV, or 50% of r²SCAN+rVV10's value. RPBE, without dispersion, has the same sign as r²SCAN+rVV10.", "zero_point_term_to_add_eV": {"r²SCAN+rVV10": -0.12}}, {"quantity": "reaction energy before anything leaves", "definition": "The energy of the path's end less that of the reactants apart.", "eV": {"r²SCAN+rVV10": -0.46, "CCSD(T) on a cluster": -0.3, "HSE06-D3(BJ)": -0.3, "rev-vdW-DF2": -0.5, "RPBE": -0.32, "ωB97M-V on a cluster": -0.38}, "agreement": "The slab's 3 methods with dispersion agree on the sign, and span 0.20 eV, or 43% of r²SCAN+rVV10's value. RPBE, without dispersion, has the same sign as r²SCAN+rVV10.", "zero_point_term_to_add_eV": {"r²SCAN+rVV10": -0.08}}, {"quantity": "desorption energy of what leaves", "definition": "The energy of the products apart less that of the path's end. It includes the surface's relaxation afterwards, and no barrier to it was searched for.", "eV": {"r²SCAN+rVV10": 0.05, "CCSD(T) on a cluster": 0.05, "HSE06-D3(BJ)": 0.06, "rev-vdW-DF2": 0.06, "RPBE": -0.01, "ωB97M-V on a cluster": 0.06}, "agreement": "The slab's 3 methods with dispersion agree on the sign, and span 0.01 eV.", "zero_point_term_to_add_eV": {"r²SCAN+rVV10": -0.05}}], "rate_constants": {"about": "log₁₀ of rates in s⁻¹ over one saddle at one site, by harmonic transition-state theory. Each takes its method's energies, and r²SCAN+rVV10's quantum vibrations of the atoms that the zero-point terms cover, with those under 50 cm⁻¹ raised to that. The spread is that of the methods with dispersion. It isn't the whole error, since tunnelling, other paths, anharmonic motion and the other atoms' entropy are left out. None is given where a barrier is too low for the theory, or from a molecule that the method binds by under 3kT. They haven't been checked against measurements, and aren't rates of growth or etching.", "tables": [{"of": "From the gas over the saddle. It's for a free site and an ideal gas at 1 Torr, and holds while adsorbed molecules mostly desorb again. None is given where they would mostly fill the site.", "rates": [{"celsius": 25, "log10_per_second": {"r²SCAN+rVV10": -16.6, "CCSD(T) on a cluster": -24.7, "HSE06-D3(BJ)": -20.1, "rev-vdW-DF2": -14.9, "RPBE": -21.1, "ωB97M-V on a cluster": -21.2}, "spread_in_decades": 9.8}, {"celsius": 250, "log10_per_second": {"r²SCAN+rVV10": -8.0, "CCSD(T) on a cluster": -12.6, "HSE06-D3(BJ)": -10.0, "rev-vdW-DF2": -7.0, "RPBE": -10.6, "ωB97M-V on a cluster": -10.6}, "spread_in_decades": 5.6}, {"celsius": 600, "log10_per_second": {"r²SCAN+rVV10": -3.3, "CCSD(T) on a cluster": -6.1, "HSE06-D3(BJ)": -4.5, "rev-vdW-DF2": -2.7, "RPBE": -4.9, "ωB97M-V on a cluster": -4.9}, "spread_in_decades": 3.4}]}, {"of": "From the path's start over the saddle. The molecule can desorb instead, so this doesn't rank gases by how readily they react.", "rates": [{"celsius": 25, "log10_per_second": {"r²SCAN+rVV10": -10.3, "CCSD(T) on a cluster": null, "HSE06-D3(BJ)": -13.6, "rev-vdW-DF2": -8.5, "RPBE": null, "ωB97M-V on a cluster": -14.2}}]}]}, "notes": ["A separate search over sites and conformers found no product of this equation alone that lies more than 0.05 eV below this path's."], "states": {"about": "All of these are r²SCAN+rVV10's, unless a key names another method. An atom's number is its place in the cell, and a bonded neighbour is any atom within about 1.3 times the sum of the covalent radii, which at a saddle can be a mere contact. Energies count from the surface before the step, with any arriving gas far away. An imaginary wavenumber is from DFT's curvature along a direction that the optimiser's model gave, so its size is roughly a lower limit. Stiff vibrations are the harmonic ones above 1300 cm⁻¹, of the atoms around the reacting bonds alone. A slab's gap and edges are those of the whole thin slab at its k-points, surface states and underside included, so they aren't the material's own. Those points omit Γ, so they can overstate even the slab's gap, and serve only to compare states. Where a molecule has no bound empty level, its LUMO is a state of its box. The dipole is the whole cell's, and is positive where its positive end is on top. Bader's charges are left out where their basins were doubtful, and on a slab with covalent bonds between like atoms, where their signs can mislead. Hirshfeld's are on another scale, and are usually several times smaller. ", "in_order": [{"state": "the surface before the step", "is": "a minimum", "lengths_Å": {"Ge49–H73": 1.54}, "stiff_vibrations_per_cm": [2040, 2063, 2066], "bonded_neighbours_Å": {"Ge49": "H73 1.54, Ge55 2.43, Ge57 2.43, Ge45 2.44", "H73": "Ge49 1.54"}, "hirshfeld_charges_e": {"Ge49": 0.06, "H73": -0.06}, "gap_eV": {"r²SCAN+rVV10": 2.13, "HSE06-D3(BJ)": 2.47}, "band_edges_from_the_vacuum_eV": {"r²SCAN+rVV10": {"highest_filled": -4.97, "lowest_empty": -2.84}, "HSE06-D3(BJ)": {"highest_filled": -5.13, "lowest_empty": -2.66}}, "dipole_e_Å": 0.0}, {"state": "the arriving gas", "is": "a molecule of HF", "lengths_Å": {"F85–H86": 0.92}, "stiff_vibrations_per_cm": [4055], "bonded_neighbours_Å": {"F85": "H86 0.92", "H86": "F85 0.92"}, "hirshfeld_charges_e": {"F85": -0.22, "H86": 0.22}, "homo_lumo_gap_eV": {"r²SCAN+rVV10": 9.72, "HSE06-D3(BJ)": 10.73}}, {"state": "the path's start", "is": "a minimum", "energy_eV": -0.15, "lengths_Å": {"Ge49–F85": 4.19, "H73–H86": 1.73, "F85–H86": 0.93, "Ge49–H73": 1.56}, "stiff_vibrations_per_cm": [1971, 2068, 2071, 3822], "bonded_neighbours_Å": {"Ge49": "H73 1.56, Ge57 2.43, Ge55 2.43, Ge45 2.44", "H73": "Ge49 1.56", "F85": "H86 0.93", "H86": "F85 0.93"}, "hirshfeld_charges_e": {"Ge49": 0.06, "H73": -0.07, "F85": -0.2, "H86": 0.16}, "gap_eV": {"r²SCAN+rVV10": 2.13, "HSE06-D3(BJ)": 2.47}, "dipole_e_Å": -0.26}, {"state": "the saddle", "is": "a saddle", "energy_eV": 1.24, "lengths_Å": {"Ge49–F85": 2.24, "H73–H86": 0.94, "F85–H86": 1.24, "Ge49–H73": 1.88}, "angles_deg": {"H86–F85–Ge49": 62, "H73–Ge49–F85": 61, "F85–H86–H73": 154, "Ge49–H73–H86": 83}, "imaginary_wavenumber_per_cm": 1042, "stiff_vibrations_per_cm": [1454, 2067, 2070, 2113], "bonded_neighbours_Å": {"Ge49": "H73 1.88, F85 2.24, Ge57 2.44, Ge55 2.44, Ge45 2.47", "H73": "H86 0.94, Ge49 1.88", "F85": "H86 1.24, Ge49 2.24", "H86": "H73 0.94, F85 1.24"}, "hirshfeld_charges_e": {"Ge49": 0.17, "H73": -0.06, "F85": -0.22, "H86": 0.04}, "gap_eV": {"r²SCAN+rVV10": 1.93, "HSE06-D3(BJ)": 2.3}, "dipole_e_Å": -0.06}, {"state": "the path's end", "is": "a minimum", "energy_eV": -0.46, "lengths_Å": {"Ge49–F85": 1.78, "H73–H86": 0.75, "F85–H86": 2.57, "Ge49–H73": 3.75}, "stiff_vibrations_per_cm": [2077, 2080, 4352], "bonded_neighbours_Å": {"Ge49": "F85 1.78, Ge45 2.44, Ge57 2.44, Ge55 2.44", "H73": "H86 0.75", "F85": "Ge49 1.78", "H86": "H73 0.75"}, "hirshfeld_charges_e": {"Ge49": 0.18, "H73": -0.01, "F85": -0.24, "H86": -0.01}, "gap_eV": {"r²SCAN+rVV10": 2.13, "HSE06-D3(BJ)": 2.47}, "dipole_e_Å": -0.16}, {"state": "the surface after the step", "is": "a minimum", "lengths_Å": {"Ge49–F85": 1.78}, "stiff_vibrations_per_cm": [2070, 2074], "bonded_neighbours_Å": {"Ge49": "F85 1.78, Ge45 2.43, Ge57 2.44, Ge55 2.44", "F85": "Ge49 1.78"}, "hirshfeld_charges_e": {"Ge49": 0.18, "F85": -0.25}, "gap_eV": {"r²SCAN+rVV10": 2.13, "HSE06-D3(BJ)": 2.47}, "band_edges_from_the_vacuum_eV": {"r²SCAN+rVV10": {"highest_filled": -5.18, "lowest_empty": -3.05}, "HSE06-D3(BJ)": {"highest_filled": -5.36, "lowest_empty": -2.88}}, "dipole_e_Å": -0.16}, {"state": "the leaving gas", "is": "a molecule of H₂", "lengths_Å": {"H73–H86": 0.74}, "stiff_vibrations_per_cm": [4379], "bonded_neighbours_Å": {"H73": "H86 0.74", "H86": "H73 0.74"}, "hirshfeld_charges_e": {"H73": 0.0, "H86": 0.0}, "homo_lumo_gap_eV": {"r²SCAN+rVV10": 10.86, "HSE06-D3(BJ)": 11.46}}]}, "structures": {"about": "Positions in Å of the reacting groups and the atoms that hold them, with the vacuum along +z. The minima and saddles are r²SCAN+rVV10's. The slab is periodic in its plane, so two bonded atoms may be printed a cell apart.", "the path's start": "Ge45 6.00 -0.01 13.22; Ge49 5.99 1.45 15.18; Ge55 3.98 2.82 15.22; Ge57 8.01 2.82 15.22; H73 6.00 0.55 16.45; F85 6.02 -1.43 18.22; H86 6.02 -0.75 17.58", "the saddle": "Ge45 6.00 -0.01 13.24; Ge49 6.00 1.51 15.18; Ge55 3.95 2.85 15.22; Ge57 8.04 2.84 15.22; H73 6.00 1.43 17.05; F85 6.00 -0.50 16.16; H86 6.00 0.51 16.90", "the path's end": "Ge45 6.01 -0.01 13.20; Ge49 6.01 1.47 15.13; Ge55 3.99 2.82 15.23; Ge57 8.04 2.83 15.23; H73 6.02 2.81 18.63; F85 6.02 0.36 16.52; H86 6.02 2.10 18.41"}, "run_times": ["search for the step's paths with the learned potential PET-MAD and D3(BJ) (86 atoms): 655 s on 16 vCPUs (AMD EPYC).", "starts for a second search with the learned potential PET-MAD and D3(BJ) (86 atoms): 194 s on 8 vCPUs (AMD EPYC).", "searches for saddles and their ends with a learned potential, and not DFT (86 atoms): 37 s on one shared H100.", "single points on a second search's paths with the learned potential PET-MAD and D3(BJ) (86 atoms): 37 s on 4 vCPUs (AMD EPYC).", "search for the lowest product with the learned potential PET-MAD and D3(BJ) (86 atoms): 96 s on 16 vCPUs (AMD EPYC).", "first guesses at the step's saddles with the learned potential PET-MAD and D3(BJ) (86 atoms): 165 s on 16 vCPUs (AMD EPYC).", "relaxations with a learned potential, and not DFT (84 atoms): 10 s on one shared H100.", "checks of the proposed structures with the learned potential PET-MAD and D3(BJ) (86 atoms): 22 s on 8 vCPUs (AMD EPYC).", "single points of a molecule or a capped cluster in HSE06-D3(BJ), ωB97M-V, r²SCAN+rVV10, in a triple-zeta basis, in PySCF, 7 runs (2 to 16 atoms): 4 to 130 s each on 8 vCPUs (AMD EPYC, Intel Xeon).", "CCSD(T) of a molecule or a capped cluster in a triple-zeta basis, with MP2 in a quadruple-zeta one, in PySCF, 5 runs (14 to 16 atoms): 356 to 1,376 s each on 16 vCPUs (AMD EPYC).", "CCSD(T) of a molecule or a capped cluster in a triple-zeta basis, with MP2 in a quadruple-zeta one, in PySCF, 2 runs (2 atoms): 5 to 10 s each on 8 vCPUs (AMD EPYC, Intel Xeon)."]}